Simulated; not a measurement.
{"formula": "Li2HoBiS4", "space_group": "P2/m", "property": "band gap", "method": {"name": "HSE06, without phonons or spin–orbit coupling, but for the values that name the coupling", "program": "Our DFT code (and our DFT code for the ground state's spin–orbit coupling)", "known_error": "In our tests on 56 compounds of Tl, Pb or Bi, HSE06 without spin–orbit coupling missed the measured gap by 0.5 eV on average, and was usually too wide."}, "notes": ["Real 4f levels can lie within the gap, and absorb light below it.", "In our tests on 16 gaps under 4 eV, HSE06 with the coupling was 0.2 eV narrower than measured on average, and it can be 1 eV narrower in an ionic crystal.", "Coordinates of k are in the reciprocal axes of the conventional cell.", "The remaining notes are on the crystal's structure and ground state.", "Ho is calculated as trivalent, with its 4f electrons held in the core, so their moment and levels are left out. Its PAW file is pslibrary's, regenerated with an added f projector that was set by agreement with VASP."], "values": {"band_gap_eV": 2.66, "gap_type": "indirect", "valence_top_at": "zone-boundary point k = (0, 0.5, 0)", "conduction_bottom_at": "Γ", "least_direct_gap_eV": 3.01, "least_direct_gap_at": "zone-boundary point k = (0, 0, 0.5)", "band_gap_with_spin_orbit_eV": 2.0, "least_direct_gap_with_spin_orbit_eV": 2.44}, "structure": {"cell": {"a": 6.637, "b": 3.919, "c": 6.841, "beta": 110.19}, "sites": [["Li", "1a", 0, 0, 0], ["Li", "1f", 0, 0.5, 0.5], ["Ho", "1e", 0.5, 0.5, 0], ["Bi", "1g", 0.5, 0, 0.5], ["S", "2m", 0.2499, 0, 0.7559], ["S", "2n", 0.2427, 0.5, 0.2381]], "relaxed_in": "r²SCAN", "starting_structure": "a calculated one from the Alexandria database"}, "ground_state": {"method": "r²SCAN", "program": "Our DFT code, and our DFT code for spin–orbit coupling", "energy_above_hull_meV_per_atom": 5, "band_gap_eV": 2.37, "band_gap_with_spin_orbit_eV": 1.72, "magnetic_order_without_4f_moments": "none"}, "notes_on_the_results": {"notes": ["The gap with spin–orbit coupling is HSE06's, less the 0.66 eV that the coupling takes from the gap in r²SCAN on this structure. That is only an estimate. The least direct gap with it is estimated in the same way. HSE06 itself wasn't run with the coupling, which the build that ran it can't add with 4f electrons in the core.", "The remaining notes are on the crystal's structure and ground state.", "The earlier builds can't add it with PAW files that hold 4f electrons in the core. The two runs' gaps are 1.72 eV with the coupling and 2.38 eV without it, and the gap that is given adds that change to the ground state's own."]}, "run_times": {"this_property": ["Our DFT code, HSE06 single point with band energies (8 atoms, 54 k-points, bands at 7 k-points): 83 s on 16 vCPUs (Intel Xeon)."]}}